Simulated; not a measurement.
{"formula": "PrCoGe", "space_group": "P4/nmm", "property": "electric field gradients and quadrupole couplings", "method": {"name": "r²SCAN", "program": "our DFT code", "known_error": "In our tests on 74 crystals, none a known magnet or with a U, 83 quadrupole couplings lay typically 10% from the measured ones, but small ones can be far off, and in four salts with nearly degenerate d orbitals Fe's Mössbauer splittings were mostly 1.6 to 3 times too large."}, "notes": ["The gradients are for atoms at rest. Vzz is the tensor's principal value of largest size. A coupling is the size of eQVzz/h, for the isotope's tabulated quadrupole moment Q (Stone, IAEA, INDC(NDS)-0833, 2021).", "In our tests on five metals of lanthanides with 4f in the core, each relaxed in both codes, our DFT code's and VASP's gradients at atoms other than the lanthanide and Pt differed by up to a quarter, and small ones and their asymmetries by more.", "Any hyperfine field from the 4f moments of Pr is left out.", "The remaining notes are on the crystal's structure and ground state.", "Pr is calculated as trivalent, with its 4f electrons held in the core, so their moment and levels are left out. Its PAW file is pslibrary's, regenerated with an added f projector that was set by agreement with VASP.", "r²SCAN puts the magnetic metals Cr, Fe and Co too low in energy beside many of their compounds, so one that has been made can seem unstable, most of all where that element is among its competing phases.", "r²SCAN can give a metal moments that are too large, or that the real one lacks, and can choose the wrong order."], "caution": "Some of these results are doubtful; see the notes after them.", "structure": {"origin_choice": 2, "cell": {"a": 4.297, "c": 6.674}, "sites": [["Pr", "2c", 0.25, 0.25, 0.3057], ["Co", "2a", 0.75, 0.25, 0], ["Ge", "2c", 0.25, 0.25, 0.8123]], "relaxed_in": "r²SCAN", "starting_structure": "a measured one from the Crystallography Open Database"}, "values": {"sites": {"Pr": {"Vzz_1e21_V_per_m2": null}, "Co": {"Vzz_1e21_V_per_m2": -2.37, "asymmetry": 0.29, "Vzz_axis": "at 76° to its shortest bond (to Ge)", "isotope": "59Co", "quadrupole_coupling_size_MHz": 24.0, "highest_NQR_line_MHz": 5.11}, "Ge": {"Vzz_1e21_V_per_m2": 1.23, "asymmetry": 0.65, "isotope": "73Ge", "quadrupole_coupling_size_MHz": 5.83, "highest_NQR_line_MHz": 0.939}}}, "ground_state": {"method": "r²SCAN", "program": "our DFT code", "energy_above_hull_meV_per_atom": 35, "magnetic_order_without_4f_moments": "antiferromagnetic"}, "notes_on_the_results": {"notes": ["In 10²¹ V/m², Vzz comes out as +4.16 (asymmetry 0.25) at Pr. That isn't given as a value, since the 4f electrons are frozen as a round shell, which leaves out their own gradient.", "By Löwdin's projections, Co's d orbitals hold 7.80 electrons, and dxy + dx²−y² − (dxz + dyz)/2 − dz² is −0.09, with z along the axis of Vzz. These counts move charge from anions to cations, so they compare only between sites with like neighbours, and to about 0.03 electron. A positive imbalance makes Vzz more positive, but uneven p orbitals, which aren't counted, often outweigh it.", "At Ge, a coarser mesh of k-points may change the gradient by up to a quarter, or by 0.04 × 10²¹ V/m² where it is small.", "The gradients are those of the magnetic state, whose order, uneven filling of the orbitals or slight distortion can give a site a gradient or an asymmetry that the structure's symmetry forbids. Where it makes a site's atoms differ, the largest is given. Vzz runs from +1.70 to +4.16 at Pr and from −0.91 to +1.23 at Ge. An NQR line leaves out the hyperfine field of that order, which would split it.", "The remaining notes are on the crystal's structure and ground state.", "In its magnetic order, a distortion shifts atoms by up to 0.04 Å, which is averaged out in the structure that is given."]}, "run_times": {"this_property": ["Our DFT code, r²SCAN single point with electric field gradients, 2 runs (24 atoms, spin-polarised): 1.7 min (192 k-points) and 5.5 min (480 k-points) on 16 vCPUs (AMD EPYC).", "Our DFT code, r²SCAN single point (24 atoms, 256 k-points, spin-polarised): 4.0 min on 16 vCPUs (AMD EPYC).", "Together these used 3.0 vCPU-hours."]}}